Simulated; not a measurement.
{"formula": "Mg8Al3", "space_group": "P-1", "property": "relaxed structure and formation energy", "method": {"name": "r²SCAN", "program": "dft", "known_error": "On alloys and other crystals with few anions or none in our tests, it missed measured formation enthalpies by 0.05 eV per atom and volumes by 1.5% on average. Its competing phases and elements may have used any of our builds. Put on one zero, their energies agreed within 0.13 meV per atom in nine of ten, but about one magnetic run in fifty ended in another state."}, "notes": ["A learned potential took the relaxation's first steps, and DFT finished it. No distortion of lower symmetry was looked for, except any that an order of spins or orbitals brings, so the crystal may be unstable against one.", "The hull is built from a list of measured and predicted phases of these elements, in the same method. Most of those were relaxed by a learned potential and then loosely by DFT, which in a few left the potential's cell as it was.", "The states at the Fermi level are averaged over about 0.1 eV.", "A label such as Mg1 counts that element's sites, in the structure's order.", "The formation energy is relative to hcp Mg and fcc Al.", "Our list of phases has no other structure of this formula, so none was compared."], "values": {"formation_energy_eV_per_atom": 0.022, "energy_above_hull_meV_per_atom": 35, "cohesive_energy_eV_per_atom": 2.2, "band_gap_eV": 0.0, "states_at_fermi_level_per_eV_per_atom": 0.35, "unenhanced_sommerfeld_coefficient_mJ_per_K2_per_mol_of_atoms": 0.82, "density_g_per_cm3": 1.97, "volume_Å3_per_atom": 21.1, "magnetic_order": "none", "dimensions_of_bonding": 3, "is_polar": false, "nearest_neighbours_Å": {"Mg–Al": 2.81}, "neighbours": {"Mg1 and Mg4": "4 Al at 2.83 to 3.11 Å and 8 Mg at 2.95 to 3.40 Å", "Mg2 and Mg7": "4 Al at 2.82 to 3.11 Å and 9 Mg at 2.96 to 3.54 Å", "Mg3": "3 Al (1 at 2.81, 1 at 2.84 and 1 at 2.92 Å) and 9 Mg at 2.95 to 3.47 Å", "Mg5": "4 Al at 2.84 to 3.06 Å and 8 Mg at 3.07 to 3.36 Å", "Mg6": "3 Al (1 at 2.87, 1 at 2.94 and 1 at 3.04 Å) and 8 Mg at 3.00 to 3.42 Å", "Mg8": "4 Al at 2.96 to 3.34 Å and 9 Mg at 3.13 to 3.54 Å", "Al1": "8 Mg at 2.82 to 2.89 Å [cube]", "Al2": "12 Mg at 2.92 to 3.34 Å [icosahedron]", "Al3 and Al4": "10 Mg at 2.81 to 3.13 Å"}, "lowest_mixture_of_other_formulas": [{"formula": "Mg3Al2", "space_group": "P4_132", "share_of_atoms": 0.682, "formation_energy_eV_per_atom": -0.018, "structure_is_from": "OQMD"}, {"formula": "Mg", "share_of_atoms": 0.318}], "energy_above_that_mixture_meV_per_atom": 35}, "structure": {"cell": {"a": 8.127, "b": 8.262, "c": 8.378, "alpha": 69.75, "beta": 77.81, "gamma": 61.76}, "sites": [["Mg", "2i", 0.0099, 0.0944, 0.6413], ["Mg", "2i", 0.0348, 0.6232, 0.1034], ["Mg", "2i", 0.1281, 0.6458, 0.6964], ["Mg", "2i", 0.3113, 0.22, 0.3361], ["Mg", "2i", 0.3127, 0.9839, 0.1162], ["Mg", "2i", 0.3227, 0.1732, 0.7103], ["Mg", "2i", 0.3484, 0.7224, 0.8886], ["Mg", "2i", 0.3869, 0.5586, 0.3354], ["Al", "1a", 0, 0, 0], ["Al", "1g", 0, 0.5, 0.5], ["Al", "2i", 0.3398, 0.34, 0.961], ["Al", "2i", 0.3471, 0.8396, 0.5025]], "relaxed_in": "r²SCAN", "before_relaxation": {"source": "a guess, made by putting other elements into another crystal's structure, and relaxing or resizing it with learned potentials", "space_group": "P-1", "cell": {"a": 8.149, "b": 8.257, "c": 8.356, "alpha": 69.65, "beta": 78.07, "gamma": 61.01}, "sites": [["Mg", "2i", 0.0096, 0.0921, 0.6421], ["Mg", "2i", 0.0331, 0.6224, 0.1002], ["Mg", "2i", 0.1374, 0.6387, 0.691], ["Mg", "2i", 0.3103, 0.2215, 0.3362], ["Mg", "2i", 0.3099, 0.9859, 0.1171], ["Mg", "2i", 0.3233, 0.167, 0.7125], ["Mg", "2i", 0.3474, 0.7207, 0.8887], ["Mg", "2i", 0.3858, 0.5602, 0.3335], ["Al", "1a", 0, 0, 0], ["Al", "1g", 0, 0.5, 0.5], ["Al", "2i", 0.3432, 0.3367, 0.9617], ["Al", "2i", 0.3493, 0.8399, 0.5013]]}}, "notes_on_the_results": {"notes": ["The relaxed crystal is itself among the listed phases, one built by analogy with a form of Ca₈Al₃.", "No lower state came from starting with parallel or opposed spins."]}, "run_times": {"relaxation_and_ground_state": ["The learned potential PET-MAD, first guess at the structure, which DFT may not use (22 atoms): 13 s on 4 vCPUs (Intel Xeon).", "r²SCAN single point, 12 runs: from 7 s (22 atoms, 100 k-points, light settings) to 33 s (44 atoms, 60 k-points, spin-polarised, light settings) on 16 vCPUs (AMD EPYC), summing to 4.1 min.", "r²SCAN relaxation, 2 runs (22 atoms, 4 steps): 21 s (100 k-points) and 31 s (210 k-points) on 16 vCPUs (AMD EPYC).", "r²SCAN single point with band energies (22 atoms, 120 k-points, bands at 301 k-points): 30 s on 16 vCPUs (AMD EPYC).", "Together these used 88 vCPU-minutes."]}}